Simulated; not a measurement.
{"formula": "Sc8IrGa2", "space_group": "C2/m", "property": "electric field gradients and quadrupole couplings", "method": {"name": "r²SCAN", "program": "dft", "known_error": "These runs use the DFT code's usual PAW data, as the ground state did."}, "notes": ["The gradients are for atoms at rest. Vzz is the tensor's principal value of largest size. A coupling is the size of eQVzz/h, for the isotope's tabulated quadrupole moment Q (Stone, IAEA, INDC(NDS)-0833, 2021). A site's number counts its element's sites in the structure's order.", "Spin–orbit coupling is left out, which can move the gradients at and beside Ir. In our tests it moved some heavy elements' by next to nothing, and Bi's in Bi₂Se₃ by over half.", "The gradients are those of the magnetic state, whose order, uneven filling of the orbitals or slight distortion can give a site a gradient or an asymmetry that the structure's symmetry forbids. Where it makes a site's atoms differ, the largest is given. An NQR line leaves out the hyperfine field of that order, which would split it.", "The remaining notes are on the crystal's structure and ground state.", "r²SCAN can give a metal moments that are too large, or that the real one lacks, and can choose the wrong order."], "caution": "Some of these results are doubtful; see the notes after them.", "values": {"sites": {"Sc1": {"Vzz_1e21_V_per_m2": -2.59, "asymmetry": 0.43, "isotope": "45Sc", "quadrupole_coupling_size_MHz": 13.8, "highest_NQR_line_MHz": 2.9}, "Sc2": {"Vzz_1e21_V_per_m2": -2.62, "asymmetry": 0.14, "isotope": "45Sc", "quadrupole_coupling_size_MHz": 14.0, "highest_NQR_line_MHz": 2.99}, "Sc3": {"Vzz_1e21_V_per_m2": -2.57, "asymmetry": 0.2, "isotope": "45Sc", "quadrupole_coupling_size_MHz": 13.7, "highest_NQR_line_MHz": 2.92}, "Sc4": {"Vzz_1e21_V_per_m2": 2.79, "asymmetry": 0.05, "isotope": "45Sc", "quadrupole_coupling_size_MHz": 14.9, "highest_NQR_line_MHz": 3.18}, "Ir": {"Vzz_1e21_V_per_m2": 15.5, "asymmetry": 0.83, "Vzz_axis": "towards a neighbouring Sc", "isotope": "191Ir", "quadrupole_coupling_size_MHz": 306, "highest_NQR_line_MHz": 170}, "Ga": {"Vzz_1e21_V_per_m2": -3.26, "asymmetry": 0.85, "isotope": "69Ga", "quadrupole_coupling_size_MHz": 13.5, "highest_NQR_line_MHz": 7.52}}}, "structure": {"cell": {"a": 16.059, "b": 4.698, "c": 6.762, "beta": 114.57}, "sites": [["Sc", "4i", 0.0944, 0, 0.4336], ["Sc", "4i", 0.1631, 0, 0.9488], ["Sc", "4i", 0.3045, 0, 0.7127], ["Sc", "4i", 0.4797, 0, 0.2053], ["Ir", "2a", 0, 0, 0], ["Ga", "4i", 0.327, 0, 0.3257]], "relaxed_in": "r²SCAN", "starting_structure": "a calculated one from the Alexandria database"}, "ground_state": {"method": "r²SCAN", "program": "dft", "energy_above_hull_meV_per_atom": 64, "magnetic_order": "antiferromagnetic"}, "notes_on_the_results": {"notes": ["By Löwdin's projections in the DFT code, Ir's d orbitals hold 8.07 electrons, and dxy + dx²−y² − (dxz + dyz)/2 − dz² is −0.01, with z along the axis of Vzz. These counts move charge from anions to cations, so they compare only between sites with like neighbours, and to about 0.03 electron. A positive imbalance makes Vzz more positive, but uneven p orbitals, which aren't counted, often outweigh it.", "The gradient at Ir is less sure than the known error says.", "At Sc1, Sc2, Sc3, Sc4 and Ga, a coarser mesh of k-points may change the gradient by up to a quarter, or by 0.04 × 10²¹ V/m² where it is small.", "Where the asymmetry is near 1, Vzz's sign and axis say little."]}, "run_times": {"this_property": ["r²SCAN single point with electric field gradients (22 atoms, 420 k-points, spin-polarised): 9.8 min on 16 vCPUs (Intel Xeon).", "r²SCAN single point with electric field gradients on a coarser k-mesh as a check (22 atoms, 192 k-points, spin-polarised): 3.5 min on 16 vCPUs (Intel Xeon).", "r²SCAN single point (22 atoms, 192 k-points, spin-polarised): 84 s on 16 vCPUs (AMD EPYC).", "Together these used 3.9 vCPU-hours."]}}